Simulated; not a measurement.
{"reaction": "MoO2I2 + SiH4 → MoO2HI + SiH3I", "what": "Exchange of I in diiododioxomolybdenum with SiH4, giving the hydride and SiH3–I, in the gas", "about": "Each species is calculated as one uncharged molecule in vacuum, in its lowest form found, whatever its form in a real solid, liquid or vapour. Molecules are chosen to fill series, and some have never been made.", "series": ["Exchange of X in MoO2X2 with SiH4, giving the hydride and SiH3–X, in the gas", "Exchange of I in MoO2I2 with a co-reactant, in the gas"], "method": {"program": "The DFT code, in Gaussian basis sets, with all electrons and scalar relativity (X2C).", "structures": "Shapes, conformers and spins were searched with the learned potential OrbMol-v2. The lowest few of each spin were then relaxed in PBE0-D3(BJ), which also gave the harmonic vibrations. That used x2c-TZVPPall on C and H, and the energies' basis on other atoms.", "energies": "Single points on those structures, each with a search for lower electronic states, in x2c-TZVPPall (quadruple zeta from K on) with added diffuse functions, and with no counterpoise correction. Open shells are unrestricted, and so is a singlet where that lowers it. Each species has the spin that is lowest in ωB97M-V, which is the main method. ωB97M(2) is a double hybrid.", "CCSD(T)": "On restricted Hartree–Fock orbitals, in x2c-TZVPPall, plus MP2's change on going to x2c-QZVPPall with added diffuse functions. Hf to Hg instead have cc-pwCVTZ-PP and cc-pwCVQZ-PP, with core potentials. The valence is correlated, with any shells just under it, and the rest is frozen. It isn't extrapolated to a complete basis.", "thermal_terms": "An ideal gas at 1 bar, of rigid rotors with PBE0-D3(BJ)'s unscaled harmonic vibrations. The entropy of modes under about 100 cm⁻¹ is damped by Grimme's formula. Only one conformer counts, so entropies and free energies of floppy molecules are rough. All the methods share these terms, and the spin–orbit shift.", "charges_and_bond_orders": "Intrinsic charges and spin populations come from the DFT code's own form of intrinsic atomic orbitals, and bond orders are Wiberg–Mayer indices in similar orbitals.", "spin_orbit_coupling": "Its shift is that of self-consistent two-component PBE0, in a triple-zeta basis with spin–orbit core potentials on heavy atoms. A light degenerate radical has its first-order lowering instead, and a free F, Cl or Br atom has its hydride's shift plus that lowering (an atom's from the DFT code's built-in PBE atom)."}, "check_against_measurements": "This reaction counts as unchecked, as the check had too few cases like it. On 30 measured exchange enthalpies (nearly all the mean, per ligand, of replacing all of a centre's halides, methyls or hydrides with HF or water), ωB97M-V is off by a mean of 5 kJ/mol (11%), and passes the marks that were set beforehand.", "check_of_the_search": "Of 139 random reactions that were searched again, with 2.5 times the effort and other random starts, 0 of 263 species and 2 of 32 saddles came out over 4 kJ/mol lower. The largest fall in a barrier was 41 kJ/mol (13%). The reaction enthalpies moved by a mean of 0.1 kJ/mol (0.04%). That leaves out 1 whose repeat hadn't ended.", "products_less_reactants": {"enthalpy_at_298_K_kJ_per_mol": {"ωB97M-V": 54.4, "PBE0-D3(BJ)": 64.3, "r²SCAN-D4": 73.2, "ωB97M(2)": 74.4, "CCSD(T)": 66.9}, "agreement": "The 5 values agree on its sign. They span 20 kJ/mol, or 37% of ωB97M-V's.", "its_parts_kJ_per_mol": {"ωB97M-V electronic energy": 55.1, "spin–orbit shift": 1.1, "PBE0-D3(BJ) zero-point energy": 0.7, "heating to 298 K": -2.4}, "PBE0-D3(BJ)_entropy_at_298_K_J_per_mol_K": 27, "ωB97M-V_Gibbs_energy_at_1_bar_kJ_per_mol": {"298 K": 47, "500 K": 40, "700 K": 34}, "D3(BJ)_dispersion's_part_of_PBE0's_value_kJ_per_mol": 3.6}, "barrier": {"path": "One step, in the reactant's spin, in which one molecule of silane passes a hydrogen to the centre and takes the ligand, through a four-membered ring. No other mechanism was searched, and one may be faster.", "search": "It's the lowest found in 16 tries with the learned potential OrbMol-v2, refined in PBE0-D3(BJ). It was followed downhill to both sides in PBE0-D3(BJ) too.", "check_against_measurements": "This kind of step is unchecked, as the check had no such case. A check on 9 measured activation energies (of β-hydride elimination from alkyls of B, Al and Ga, and of the decay of SiH4, Si2H6 and GeH4) missed its marks, as only 5 gave a saddle in PBE0. With ωB97M-V added for such saddles, 9 of the same cases give one, and ωB97M-V is off by a mean of 10 kJ/mol (6.3%), and most on Si2H6, whose saddle lies under its products. Its changes between like molecules are 83% off, and too few are clear for a verdict.", "from_the_separate_reactants_to_the_saddle_without_tunnelling": {"enthalpy_at_298_K_kJ_per_mol": {"ωB97M-V": 112.9, "PBE0-D3(BJ)": 100.2, "r²SCAN-D4": 110.5, "ωB97M(2)": 118.4, "CCSD(T)": 113.5}, "agreement": "The 5 values agree on its sign. They span 18 kJ/mol, or 16% of ωB97M-V's.", "its_parts_kJ_per_mol": {"ωB97M-V electronic energy": 111.1, "spin–orbit shift": 0.4, "PBE0-D3(BJ) zero-point energy": 3.6, "heating to 298 K": -2.3}, "PBE0-D3(BJ)_entropy_at_298_K_J_per_mol_K": -134, "ωB97M-V_Gibbs_energy_at_1_bar_kJ_per_mol": {"298 K": 153, "500 K": 182, "700 K": 211}, "D3(BJ)_dispersion's_part_of_PBE0's_value_kJ_per_mol": -15.9}, "saddle_in_PBE0-D3(BJ)": {"imaginary_wavenumber_cm⁻¹": 281, "breaking": [{"bond": "Si–H", "length_Å": 1.685, "order": 0.42}, {"bond": "Mo–I", "length_Å": 2.845, "order": 0.53}], "forming": [{"bond": "Mo–H", "length_Å": 1.8, "order": 0.36}, {"bond": "I–Si", "length_Å": 2.794, "order": 0.47}], "moving_hydrogen's_intrinsic_charge_e": -0.21, "centre's_intrinsic_charge_e": 1.37, "atoms_Å": "Mo 0.000 0.000 0.000; O 1.115 -0.115 -1.237; O 0.457 1.184 1.082; I 0.180 -2.295 1.308; I -2.747 -0.685 -0.282; Si -2.405 1.926 -1.218; H -0.894 1.223 -0.973; H -1.692 3.172 -0.831; H -3.791 2.135 -0.736; H -2.361 1.659 -2.670"}}, "rates": {"method": "Transition-state theory for this one path, with no tunnelling or recrossing, for a free precursor molecule in 100 Pa of the co-reactant. It's capped where the step or its reverse would outrun the collisions of hard spheres 5 Å across. It's the forward rate alone, in the high-pressure limit, so a small molecule at a reactor's pressure can be far slower, and a surface far faster. The rates aren't checked against measurements, and an error of 10 kJ/mol changes one 8-fold at 300 °C. The methods share their entropies, whose error can be tenfold too, and isn't in the spread.", "200 °C": {"log10_of_the_rate_per_s": {"ωB97M-V": -9.7, "PBE0-D3(BJ)": -8.2, "r²SCAN-D4": -9.4, "ωB97M(2)": -10.3, "CCSD(T)": -9.7}, "spread_across_methods_in_powers_of_ten": 2.0, "in_ωB97M-V": {"set_by": "the saddle", "ΔH_kJ_per_mol": 114, "log10_of_the_prefactor_of_exp(−ΔH/RT)_per_s": 2.9}}, "300 °C": {"log10_of_the_rate_per_s": {"ωB97M-V": -7.5, "PBE0-D3(BJ)": -6.3, "r²SCAN-D4": -7.2, "ωB97M(2)": -8.0, "CCSD(T)": -7.5}, "spread_across_methods_in_powers_of_ten": 1.7, "in_ωB97M-V": {"set_by": "the saddle", "ΔH_kJ_per_mol": 115, "log10_of_the_prefactor_of_exp(−ΔH/RT)_per_s": 3.0}}, "400 °C": {"log10_of_the_rate_per_s": {"ωB97M-V": -5.9, "PBE0-D3(BJ)": -4.9, "r²SCAN-D4": -5.7, "ωB97M(2)": -6.3, "CCSD(T)": -5.9}, "spread_across_methods_in_powers_of_ten": 1.4, "in_ωB97M-V": {"set_by": "the saddle", "ΔH_kJ_per_mol": 115, "log10_of_the_prefactor_of_exp(−ΔH/RT)_per_s": 3.1}}}, "species": [{"species": "MoO2I2", "name": "diiododioxomolybdenum", "formula": "I2MoO2", "spin": "singlet", "starts_relaxed": {"by the learned potential": 16, "by DFT, until clearly higher": 3}, "in_PBE0-D3(BJ)": {"bonds_to_the_centre": [{"ligand": "O", "count": 2, "distances_Å": {"Mo–O": 1.662}, "bond_order": 1.87, "relaxed_force_constant_N_per_m": 859, "ligand's_intrinsic_charge_e": -0.46}, {"ligand": "I", "count": 2, "distances_Å": {"Mo–I": 2.599}, "bond_order": 0.93, "relaxed_force_constant_N_per_m": 194, "ligand's_intrinsic_charge_e": -0.23}], "angles_degrees": {"I–Mo–I": [111], "I–Mo–O": [109], "O–Mo–O": [108]}, "centre's_charge_e": {"intrinsic": 1.37, "Bader": 2.2}, "dipole_moment_D": 1.8, "highest_filled_level_eV": -8.28, "orbital_gap_eV": 4.35, "zero_point_energy_kJ_per_mol": 21.2, "entropy_at_298_K_J_per_mol_K": 374, "strongest_harmonic_infrared_bands_[cm⁻¹,km/mol]": [[209, 4], [312, 65], [379, 2], [1023, 149], [1062, 146]], "atoms_Å": "Mo 0.000 0.000 0.000; O 1.227 -0.887 -0.685; O 0.528 1.570 0.131; I -0.523 -0.934 2.368; I -2.092 -0.084 -1.540"}}, {"species": "SiH4", "name": "silane", "formula": "H4Si", "smiles": "[SiH4]", "spin": "singlet"}, {"species": "MoO2HI", "name": "hydridoiododioxomolybdenum", "formula": "HIMoO2", "spin": "singlet", "starts_relaxed": {"by the learned potential": 16, "by DFT, until clearly higher": 3}, "in_PBE0-D3(BJ)": {"bonds_to_the_centre": [{"ligand": "O", "count": 2, "distances_Å": {"Mo–O": 1.662}, "bond_order": 1.89, "relaxed_force_constant_N_per_m": 866, "ligand's_intrinsic_charge_e": -0.47}, {"ligand": "H", "count": 1, "distances_Å": {"Mo–H": 1.707}, "bond_order": 0.77, "relaxed_force_constant_N_per_m": 220, "ligand's_intrinsic_charge_e": -0.22}, {"ligand": "I", "count": 1, "distances_Å": {"Mo–I": 2.597}, "bond_order": 0.93, "relaxed_force_constant_N_per_m": 194, "ligand's_intrinsic_charge_e": -0.26}], "angles_degrees": {"H–Mo–I": [111], "H–Mo–O": [105], "I–Mo–O": [114], "O–Mo–O": [109]}, "centre's_charge_e": {"intrinsic": 1.41, "Bader": 2.24}, "dipole_moment_D": 1.96, "highest_filled_level_eV": -8.6, "orbital_gap_eV": 4.69, "zero_point_energy_kJ_per_mol": 37.1, "entropy_at_298_K_J_per_mol_K": 335, "strongest_harmonic_infrared_bands_[cm⁻¹,km/mol]": [[231, 20], [592, 8], [1032, 185], [1071, 137], [1949, 91]], "atoms_Å": "Mo 0.000 0.000 0.000; O 1.261 -0.913 -0.583; O 0.529 1.558 0.235; H -0.278 -0.604 1.573; I -2.157 -0.164 -1.438"}}, {"species": "SiH3I", "name": "iodosilane", "formula": "H3ISi", "spin": "singlet", "starts_relaxed": {"by the learned potential": 16, "by DFT, until clearly higher": 3}, "in_PBE0-D3(BJ)": {"bonds_to_the_centre": [{"ligand": "H", "count": 3, "distances_Å": {"Si–H": 1.48}, "bond_order": 0.94, "relaxed_force_constant_N_per_m": 289, "ligand's_intrinsic_charge_e": -0.11}, {"ligand": "I", "count": 1, "distances_Å": {"Si–I": 2.44}, "bond_order": 1.01, "relaxed_force_constant_N_per_m": 189, "ligand's_intrinsic_charge_e": -0.18}], "angles_degrees": {"H–Si–H": [110], "H–Si–I": [108]}, "centre's_charge_e": {"intrinsic": 0.5, "Bader": 2.59}, "dipole_moment_D": 1.17, "highest_filled_level_eV": -7.75, "orbital_gap_eV": 6.81, "zero_point_energy_kJ_per_mol": 66.1, "entropy_at_298_K_J_per_mol_K": 271, "strongest_harmonic_infrared_bands_[cm⁻¹,km/mol]": [[364, 26], [898, 351], [939, 84], [2236, 64], [2254, 135]], "atoms_Å": "Si 0.000 0.000 0.000; H -0.075 -1.368 -0.560; H -1.355 0.510 0.305; H 0.696 0.907 -0.940; I 1.277 -0.087 2.078"}}], "run_times": ["search over shapes, conformers and spins, with the learned potential OrbMol-v2, 4 runs (5 atoms): 10 to 19 s each on 4 vCPUs (AMD EPYC, Intel Xeon).", "PBE0-D3(BJ) relaxations and vibrations, in the DFT code, 4 runs (5 atoms): 10 to 450 s each on 4 vCPUs (AMD EPYC).", "single points in four functionals, with PBE0's charges and bond orders, in the DFT code, 4 runs (5 atoms): 12 to 104 s each on 4 vCPUs (AMD EPYC).", "PBE0 single points without and with spin–orbit coupling, in the DFT code, 5 runs (5 to 10 atoms): 2 to 16 s each on 4 vCPUs (AMD EPYC).", "CCSD(T) in a triple-zeta basis, and MP2 in a quadruple-zeta one, in the DFT code, 2 runs (5 to 10 atoms): 49 to 141 s each on 16 vCPUs (AMD EPYC).", "CCSD(T) in a triple-zeta basis, and MP2 in a quadruple-zeta one, in the DFT code (5 atoms): 5 s on 4 vCPUs (AMD EPYC).", "CCSD(T) in a triple-zeta basis, and MP2 in a quadruple-zeta one, in the DFT code, 2 runs (5 atoms): 5 to 25 s each on 8 vCPUs (AMD EPYC).", "search for the saddle point, with the learned potential OrbMol-v2 (10 atoms): 133 s on 4 vCPUs (AMD EPYC).", "PBE0-D3(BJ) saddle search and vibrations, in the DFT code (10 atoms): 723 s on 8 vCPUs (AMD EPYC).", "single points in four functionals, with PBE0's charges and bond orders, in the DFT code (10 atoms): 76 s on 8 vCPUs (AMD EPYC)."]}